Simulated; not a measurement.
{"formula": "SrPdPtGe2", "space_group": "I-4m2", "property": "Bader charges", "method": {"name": "r²SCAN, with Bader's analysis of the density", "program": "our DFT code", "known_error": "In our tests on over 100 crystals, our DFT code's and VASP's mean charges of an element differed by 0.01 e in the median, and by about 0.3 e at most, in perchlorates, where our DFT code's match a calculation with all the electrons."}, "notes": ["A Bader charge is not an oxidation state: in a salt it's usually smaller, and in an alloy it also counts how the atoms share the space.", "Our own script averages the atoms' charges, and gives any maximum of the density on a bond between two like atoms of a non-metal or metalloid to those atoms.", "Electrons between the atoms, as in an electride, count as an atom's unless the density has a maximum there.", "The values leave out spin–orbit coupling."], "caution": "The crystal's structure or ground state is in some doubt; see the notes after the results.", "structure": {"cell": {"a": 4.4, "c": 10.325}, "sites": [["Sr", "2a", 0, 0, 0], ["Pd", "2c", 0, 0.5, 0.25], ["Pt", "2d", 0, 0.5, 0.75], ["Ge", "4e", 0, 0, 0.3692]], "relaxed_in": "r²SCAN", "starting_structure": "a calculated one from the Alexandria database"}, "values": {"mean_charges_e": {"Sr": 1.43, "Pd": -0.51, "Pt": -0.97, "Ge": 0.02}, "mean_basin_volumes_Å3": {"Sr": 18.1, "Pd": 20.2, "Pt": 23.8, "Ge": 18.9}}, "ground_state": {"method": "r²SCAN", "program": "our DFT code", "energy_above_hull_meV_per_atom": 35, "magnetic_order": "none"}, "notes_on_the_results": {"notes": ["The remaining notes are on the crystal's structure and ground state.", "The crystal lies 35 meV per atom above another structure of this formula, one built by analogy with a form of LaPdPtGe₂, in space group P4/nmm."]}, "run_times": {"this_property": ["Our DFT code, r²SCAN single point with Bader charges (5 atoms, 864 k-points): 16 s on 4 vCPUs (AMD EPYC)."]}}